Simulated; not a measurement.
{"series": "Crystals in Pnma with 4 Si and 4 X in the primitive cell: Hall coefficients", "what_changes": "the element X, and at times its site or the structure's type", "about": "These values are gathered from the members' own records, and the series may have further members that aren't given here. A pair of members is compared in the methods that have both. The methods disagree on it if two put it in opposite orders, each by more than any stated margin, and it's otherwise too close to tell if one is within that margin. Signs are counted likewise. A percentage is null where the mean size is within the margin. Agreement between methods doesn't show that they're right.", "quantities": [{"quantity": "the mean weak-field Hall coefficient at 295 K, for equal mean free paths, in 1e-10 m³/C", "methods_and_checks": ["Plane-wave PAW DFT, on perfect crystals at zero pressure, some of which may really be disordered, or stable only at another pressure or temperature. The main method is r²SCAN. Every method takes the main one's 0 K lattice. The transport is semiclassical, and the scattering isn't calculated: all states are assumed to have equal paths. The mean is a third of the Hall tensor's trace, and is negative for electrons. Our Hall coefficients missed their lab check, which was fixed beforehand for equal paths. In 15 nonmagnetic compounds at room temperature, two of them silicides and none an aluminide, the main method's differed from the measured ones by a median 59%, with one sign wrong, and 5 of 14 elements' signs were wrong too. For equal times the compounds' differed by 57%, with no sign wrong. With the phonons' own scattering they differed by 39%, with no sign wrong, in the 14 that gave a value. Most of the measurements are of films or were read off figures, and three doubtful ones were left out. Other studies of three of our worst misses, which we looked for only afterwards, differ from those used by up to tenfold and lie nearer to ours, so these figures may overstate our errors up to twofold."], "members": [{"member": "TiSi (Pnma)", "note": "For a field along at least one axis, the Hall coefficient's sign depends on the scattering. In r²SCAN its bands' parts of the mean Hall coefficient for equal paths nearly cancel, so unequal scattering could change even its sign.", "r²SCAN": -9.28, "PBEsol": -8.74, "LAK": -10.2, "HSE06": -12.4}, {"member": "NiSi (Pnma)", "r²SCAN": -0.874, "PBEsol": -0.881, "LAK": -0.88, "HSE06": -0.931}, {"member": "ZrSi (Pnma)", "note": "For a field along at least one axis, the Hall coefficient's sign depends on the scattering. In r²SCAN its bands' parts of the mean Hall coefficient for equal paths nearly cancel, so unequal scattering could change even its sign.", "r²SCAN": -9.03, "PBEsol": -8.82, "LAK": -9.48, "HSE06": -10.7, "r²SCAN with spin–orbit coupling": -9.59}, {"member": "RhSi (Pnma)", "note": "The mean Hall coefficient's sign depends on the scattering: r²SCAN's for equal paths is the opposite of that for equal times and the phonons' own scattering in r²SCAN, and so may be wrong. In r²SCAN its bands' parts of the mean Hall coefficient for equal paths nearly cancel, so unequal scattering could change even its sign. In r²SCAN its ρλ differs 6.9-fold between directions, so a polycrystal's Hall coefficient can lie far from this mean. In r²SCAN and PBEsol the Hall tensor's terms change sharply with energy, which our row of energies may not resolve, so at 295 K it may be 10% off or more.", "r²SCAN": -0.758, "PBEsol": -1.07, "LAK": -0.716, "HSE06": -1.02, "r²SCAN with spin–orbit coupling": 0.107}, {"member": "PdSi (Pnma)", "note": "In r²SCAN its bands' parts of the mean Hall coefficient for equal paths nearly cancel, so unequal scattering could change even its sign.", "r²SCAN": -0.971, "PBEsol": -0.97, "LAK": -0.979, "HSE06": -1.06, "r²SCAN with spin–orbit coupling": -0.946}, {"member": "HfSi (Pnma)", "r²SCAN": -10.5, "PBEsol": -10.2, "LAK": -11.6, "HSE06": -11.6, "r²SCAN with spin–orbit coupling": -17.5}, {"member": "IrSi (Pnma)", "note": "Its lattice has imaginary harmonic phonons at 295 K in r²SCAN, of up to 4.2i meV. Whether the real crystal keeps this structure wasn't calculated. In r²SCAN its ρλ differs 8.2-fold between directions, so a polycrystal's Hall coefficient can lie far from this mean.", "r²SCAN": 5.48, "PBEsol": 5.7, "LAK": 4.38, "HSE06": 5.32, "r²SCAN with spin–orbit coupling": 5.31}, {"member": "PtSi (Pnma)", "note": "Its lattice has imaginary harmonic phonons at 295 K in r²SCAN, of up to 3.6i meV. Whether the real crystal keeps this structure wasn't calculated. In r²SCAN the program warned that its phonons hadn't converged with their meshes. The mean Hall coefficient's sign depends on the scattering: r²SCAN's for equal paths is the opposite of that for equal times, and so may be wrong. In r²SCAN its bands' parts of the mean Hall coefficient for equal paths nearly cancel, so unequal scattering could change even its sign.", "r²SCAN": -0.754, "PBEsol": -0.746, "LAK": -0.748, "HSE06": -0.825, "r²SCAN with spin–orbit coupling": -0.593}], "agreement": {"margin": 0.05, "all methods": {"on_each_member's_sign": {"agree": 7, "disagree": 1}, "on_each_pair's_order": {"agree": 23, "disagree": 5}}, "PBEsol against r²SCAN": {"on_each_member's_sign": {"agree": 8, "disagree": 0}, "on_each_pair's_order": {"agree": 24, "disagree": 3, "too_close_to_tell": 1}, "mean_difference": 0.12, "mean_absolute_difference_as_percent_of_the_mean_size": 4.2, "mean_absolute_difference_in_changes_between_members_as_percent_of_their_mean_size": 4.7}, "LAK against r²SCAN": {"on_each_member's_sign": {"agree": 8, "disagree": 0}, "on_each_pair's_order": {"agree": 27, "disagree": 0, "too_close_to_tell": 1}, "mean_difference": -0.442, "mean_absolute_difference_as_percent_of_the_mean_size": 9.6, "mean_absolute_difference_in_changes_between_members_as_percent_of_their_mean_size": 9.3}, "HSE06 against r²SCAN": {"on_each_member's_sign": {"agree": 8, "disagree": 0}, "on_each_pair's_order": {"agree": 24, "disagree": 2, "too_close_to_tell": 2}, "mean_difference": -0.816, "mean_absolute_difference_as_percent_of_the_mean_size": 17.3, "mean_absolute_difference_in_changes_between_members_as_percent_of_their_mean_size": 18.2}, "r²SCAN with spin–orbit coupling against r²SCAN": {"on_each_member's_sign": {"agree": 5, "disagree": 1}, "on_each_pair's_order": {"agree": 14, "disagree": 0, "too_close_to_tell": 1}, "mean_difference": -1.11, "mean_absolute_difference_as_percent_of_the_mean_size": 31.9, "mean_absolute_difference_in_changes_between_members_as_percent_of_their_mean_size": 39.7}}}, {"quantity": "the mean weak-field Hall coefficient at 295 K, for equal relaxation times, in 1e-10 m³/C", "methods_and_checks": ["Plane-wave PAW DFT, on perfect crystals at zero pressure, some of which may really be disordered, or stable only at another pressure or temperature. The main method is r²SCAN. Every method takes the main one's 0 K lattice. The transport is semiclassical, and the scattering isn't calculated: all states are assumed to have equal times. The mean is a third of the Hall tensor's trace, and is negative for electrons. Our Hall coefficients missed their lab check, which was fixed beforehand for equal paths. In 15 nonmagnetic compounds at room temperature, two of them silicides and none an aluminide, the main method's differed from the measured ones by a median 59%, with one sign wrong, and 5 of 14 elements' signs were wrong too. For equal times the compounds' differed by 57%, with no sign wrong. With the phonons' own scattering they differed by 39%, with no sign wrong, in the 14 that gave a value. Most of the measurements are of films or were read off figures, and three doubtful ones were left out. Other studies of three of our worst misses, which we looked for only afterwards, differ from those used by up to tenfold and lie nearer to ours, so these figures may overstate our errors up to twofold."], "members": [{"member": "TiSi (Pnma)", "note": "For a field along at least one axis, the Hall coefficient's sign depends on the scattering. In r²SCAN its bands' parts of the mean Hall coefficient for equal paths nearly cancel, so unequal scattering could change even its sign.", "r²SCAN": -13.3, "PBEsol": -12.5, "LAK": -14.5, "HSE06": -17.5}, {"member": "NiSi (Pnma)", "r²SCAN": -0.24, "PBEsol": -0.279, "LAK": -0.213, "HSE06": -0.488}, {"member": "ZrSi (Pnma)", "note": "For a field along at least one axis, the Hall coefficient's sign depends on the scattering. In r²SCAN its bands' parts of the mean Hall coefficient for equal paths nearly cancel, so unequal scattering could change even its sign.", "r²SCAN": -16.3, "PBEsol": -16.0, "LAK": -16.8, "HSE06": -18.2, "r²SCAN with spin–orbit coupling": -17.9}, {"member": "RhSi (Pnma)", "note": "The mean Hall coefficient's sign depends on the scattering: r²SCAN's for equal paths is the opposite of that for equal times and the phonons' own scattering in r²SCAN, and so may be wrong. In r²SCAN its bands' parts of the mean Hall coefficient for equal paths nearly cancel, so unequal scattering could change even its sign. In r²SCAN its ρλ differs 6.9-fold between directions, so a polycrystal's Hall coefficient can lie far from this mean. In r²SCAN and PBEsol the Hall tensor's terms change sharply with energy, which our row of energies may not resolve, so at 295 K it may be 10% off or more.", "r²SCAN": 2.35, "PBEsol": 1.75, "LAK": 2.38, "HSE06": 1.63, "r²SCAN with spin–orbit coupling": 3.4}, {"member": "PdSi (Pnma)", "note": "In r²SCAN its bands' parts of the mean Hall coefficient for equal paths nearly cancel, so unequal scattering could change even its sign.", "r²SCAN": -0.632, "PBEsol": -0.571, "LAK": -0.68, "HSE06": -0.797, "r²SCAN with spin–orbit coupling": -0.593}, {"member": "HfSi (Pnma)", "r²SCAN": -16.7, "PBEsol": -16.3, "LAK": -17.5, "HSE06": -17.9, "r²SCAN with spin–orbit coupling": -28.5}, {"member": "IrSi (Pnma)", "note": "Its lattice has imaginary harmonic phonons at 295 K in r²SCAN, of up to 4.2i meV. Whether the real crystal keeps this structure wasn't calculated. In r²SCAN its ρλ differs 8.2-fold between directions, so a polycrystal's Hall coefficient can lie far from this mean.", "r²SCAN": 4.28, "PBEsol": 4.24, "LAK": 4.26, "HSE06": 4.62, "r²SCAN with spin–orbit coupling": 4.97}, {"member": "PtSi (Pnma)", "note": "Its lattice has imaginary harmonic phonons at 295 K in r²SCAN, of up to 3.6i meV. Whether the real crystal keeps this structure wasn't calculated. In r²SCAN the program warned that its phonons hadn't converged with their meshes. The mean Hall coefficient's sign depends on the scattering: r²SCAN's for equal paths is the opposite of that for equal times, and so may be wrong. In r²SCAN its bands' parts of the mean Hall coefficient for equal paths nearly cancel, so unequal scattering could change even its sign.", "r²SCAN": 0.462, "PBEsol": 0.521, "LAK": 0.476, "HSE06": 0.255, "r²SCAN with spin–orbit coupling": 0.72}], "agreement": {"margin": 0.05, "all methods": {"on_each_member's_sign": {"agree": 8, "disagree": 0}, "on_each_pair's_order": {"agree": 27, "disagree": 1}}, "PBEsol against r²SCAN": {"on_each_member's_sign": {"agree": 8, "disagree": 0}, "on_each_pair's_order": {"agree": 28, "disagree": 0}, "mean_difference": 0.118, "mean_absolute_difference_as_percent_of_the_mean_size": 4.2, "mean_absolute_difference_in_changes_between_members_as_percent_of_their_mean_size": 4.6}, "LAK against r²SCAN": {"on_each_member's_sign": {"agree": 8, "disagree": 0}, "on_each_pair's_order": {"agree": 28, "disagree": 0}, "mean_difference": -0.312, "mean_absolute_difference_as_percent_of_the_mean_size": 4.9, "mean_absolute_difference_in_changes_between_members_as_percent_of_their_mean_size": 5.1}, "HSE06 against r²SCAN": {"on_each_member's_sign": {"agree": 8, "disagree": 0}, "on_each_pair's_order": {"agree": 27, "disagree": 1}, "mean_difference": -1.04, "mean_absolute_difference_as_percent_of_the_mean_size": 16.5, "mean_absolute_difference_in_changes_between_members_as_percent_of_their_mean_size": 15.6}, "r²SCAN with spin–orbit coupling against r²SCAN": {"on_each_member's_sign": {"agree": 6, "disagree": 0}, "on_each_pair's_order": {"agree": 15, "disagree": 0}, "mean_difference": -1.89, "mean_absolute_difference_as_percent_of_the_mean_size": 37.9, "mean_absolute_difference_in_changes_between_members_as_percent_of_their_mean_size": 44.1}}}, {"quantity": "the mean weak-field Hall coefficient at 295 K, for the phonons' own scattering, in 1e-10 m³/C", "methods_and_checks": ["Plane-wave PAW DFT, on perfect crystals at zero pressure, some of which may really be disordered, or stable only at another pressure or temperature. The main method is r²SCAN. The linearised Boltzmann equation was solved at 295 K, at each functional's own 0 K lattice and without spin–orbit coupling, with harmonic phonons and their couplings from density-functional perturbation theory. It leaves out thermal expansion, anharmonicity, defects and all other scattering. The mean is a third of the Hall tensor's trace, and is negative for electrons. Our Hall coefficients missed their lab check, which was fixed beforehand for equal paths. In 15 nonmagnetic compounds at room temperature, two of them silicides and none an aluminide, the main method's differed from the measured ones by a median 59%, with one sign wrong, and 5 of 14 elements' signs were wrong too. For equal times the compounds' differed by 57%, with no sign wrong. With the phonons' own scattering they differed by 39%, with no sign wrong, in the 14 that gave a value. Most of the measurements are of films or were read off figures, and three doubtful ones were left out. Other studies of three of our worst misses, which we looked for only afterwards, differ from those used by up to tenfold and lie nearer to ours, so these figures may overstate our errors up to twofold."], "members": [{"member": "TiSi (Pnma)", "r²SCAN": -13.4}, {"member": "NiSi (Pnma)", "r²SCAN": -0.938}, {"member": "ZrSi (Pnma)", "r²SCAN": -16.5}, {"member": "RhSi (Pnma)", "note": "In r²SCAN its ρλ differs 6.9-fold between directions, so a polycrystal's Hall coefficient can lie far from this mean.", "r²SCAN": 3.73}, {"member": "PdSi (Pnma)", "r²SCAN": -0.901}, {"member": "HfSi (Pnma)", "r²SCAN": -17.0}, {"member": "IrSi (Pnma)", "note": "Its lattice has imaginary harmonic phonons at 295 K in r²SCAN, of up to 4.2i meV. Whether the real crystal keeps this structure wasn't calculated. In r²SCAN its ρλ differs 8.2-fold between directions, so a polycrystal's Hall coefficient can lie far from this mean. There's no value in r²SCAN."}, {"member": "PtSi (Pnma)", "note": "Its lattice has imaginary harmonic phonons at 295 K in r²SCAN, of up to 3.6i meV. Whether the real crystal keeps this structure wasn't calculated. In r²SCAN the program warned that its phonons hadn't converged with their meshes. There's no value in r²SCAN."}]}, {"quantity": "the transverse magnetoresistance at 295 K, in 10 T and for a path of 10 nm, in %", "methods_and_checks": ["Plane-wave PAW DFT, on perfect crystals at zero pressure, some of which may really be disordered, or stable only at another pressure or temperature. The main method is r²SCAN. Every method takes the main one's 0 K lattice. The transport is semiclassical, and the scattering isn't calculated: all states are assumed to have equal paths. It's a mean over three axes at right angles, and has no lab check."], "members": [{"member": "TiSi (Pnma)", "r²SCAN": 4.3, "PBEsol": 4.0, "LAK": 4.5, "HSE06": 5.1}, {"member": "NiSi (Pnma)", "r²SCAN": 1.1, "PBEsol": 1.2, "LAK": 1.1, "HSE06": 1.1}, {"member": "ZrSi (Pnma)", "r²SCAN": 4.1, "PBEsol": 3.8, "LAK": 4.2, "HSE06": 4.5, "r²SCAN with spin–orbit coupling": 4.1}, {"member": "RhSi (Pnma)", "r²SCAN": 2.6, "PBEsol": 2.6, "LAK": 2.7, "HSE06": 2.9, "r²SCAN with spin–orbit coupling": 3.1}, {"member": "PdSi (Pnma)", "r²SCAN": 1.4, "PBEsol": 1.4, "LAK": 1.4, "HSE06": 1.4, "r²SCAN with spin–orbit coupling": 1.6}, {"member": "HfSi (Pnma)", "r²SCAN": 4.4, "PBEsol": 4.2, "LAK": 4.5, "HSE06": 4.6, "r²SCAN with spin–orbit coupling": 4.1}, {"member": "IrSi (Pnma)", "note": "Its lattice has imaginary harmonic phonons at 295 K in r²SCAN, of up to 4.2i meV. Whether the real crystal keeps this structure wasn't calculated. In r²SCAN the program warned that the magnetoresistance hadn't converged for some directions of the field.", "r²SCAN": 0.97, "PBEsol": 1.2, "LAK": 0.79, "HSE06": 0.82, "r²SCAN with spin–orbit coupling": 0.98}, {"member": "PtSi (Pnma)", "note": "Its lattice has imaginary harmonic phonons at 295 K in r²SCAN, of up to 3.6i meV. Whether the real crystal keeps this structure wasn't calculated. In r²SCAN the program warned that its phonons hadn't converged with their meshes.", "r²SCAN": 1.4, "PBEsol": 1.3, "LAK": 1.4, "HSE06": 1.4, "r²SCAN with spin–orbit coupling": 1.6}], "agreement": {"margin": 0.01, "all methods": {"on_each_member's_sign": {"agree": 8, "disagree": 0}, "on_each_pair's_order": {"agree": 24, "disagree": 1, "too_close_to_tell": 3}}, "PBEsol against r²SCAN": {"on_each_member's_sign": {"agree": 8, "disagree": 0}, "on_each_pair's_order": {"agree": 26, "disagree": 0, "too_close_to_tell": 2}, "mean_difference": -0.0712, "mean_absolute_difference_as_percent_of_the_mean_size": 6.1, "mean_absolute_difference_in_changes_between_members_as_percent_of_their_mean_size": 13.0}, "LAK against r²SCAN": {"on_each_member's_sign": {"agree": 8, "disagree": 0}, "on_each_pair's_order": {"agree": 26, "disagree": 0, "too_close_to_tell": 2}, "mean_difference": 0.04, "mean_absolute_difference_as_percent_of_the_mean_size": 3.4, "mean_absolute_difference_in_changes_between_members_as_percent_of_their_mean_size": 7.2}, "HSE06 against r²SCAN": {"on_each_member's_sign": {"agree": 8, "disagree": 0}, "on_each_pair's_order": {"agree": 26, "disagree": 1, "too_close_to_tell": 1}, "mean_difference": 0.194, "mean_absolute_difference_as_percent_of_the_mean_size": 9.1, "mean_absolute_difference_in_changes_between_members_as_percent_of_their_mean_size": 19.8}, "r²SCAN with spin–orbit coupling against r²SCAN": {"on_each_member's_sign": {"agree": 6, "disagree": 0}, "on_each_pair's_order": {"agree": 13, "disagree": 0, "too_close_to_tell": 2}, "mean_difference": 0.102, "mean_absolute_difference_as_percent_of_the_mean_size": 8.1, "mean_absolute_difference_in_changes_between_members_as_percent_of_their_mean_size": 18.1}}}]}